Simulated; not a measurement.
{"formula": "Gd4MgIr", "space_group": "F-43m", "property": "relaxed structure and formation energy", "method": {"name": "r²SCAN", "program": "dft", "known_error": "On alloys and other crystals with few anions or none in our tests, it missed measured formation enthalpies by 0.05 eV per atom and volumes by 1.5% on average. Its competing phases and elements may have used any of our builds. Put on one zero, their energies agreed within 0.13 meV per atom in nine of ten, but about one magnetic run in fifty ended in another state."}, "notes": ["A learned potential took the relaxation's first steps, and DFT finished it. No distortion of lower symmetry was looked for, except any that an order of spins or orbitals brings, so the crystal may be unstable against one.", "The values with spin–orbit coupling rest on a further run, with no atom moved and the spins started along c. All the others leave it out.", "The hull is built from a list of measured and predicted phases of these elements, in the same method. Most of those were relaxed by a learned potential and then loosely by DFT, which in a few left the potential's cell as it was.", "In our tests the cohesive energies of 22 transition metals missed by 0.4 eV per atom on average, and a compound carries its elements' errors in proportion.", "The states at the Fermi level are averaged over about 0.1 eV.", "A label such as Gd1 counts that element's sites, in the structure's order.", "The formation energy is relative to ferromagnetic hcp Gd, hcp Mg and fcc Ir.", "Our list of phases has no other structure of this formula, so none was compared.", "r²SCAN can choose the wrong magnetic order in a metal."], "caution": "Some of these results are doubtful; see the notes after them.", "structure": {"cell": {"a": 13.866}, "sites": [["Gd", "16e", 0.0955, 0.0955, 0.0955], ["Gd", "24f", 0.3118, 0, 0], ["Gd", "24g", 0.5617, 0.25, 0.25], ["Mg", "16e", 0.3291, 0.3291, 0.3291], ["Ir", "16e", 0.8908, 0.8908, 0.8908]], "relaxed_in": "r²SCAN", "before_relaxation": {"source": "a calculated one from the Open Quantum Materials Database", "space_group": "F-43m", "cell": {"a": 13.824}, "sites": [["Gd", "16e", 0.0967, 0.0967, 0.0967], ["Gd", "24f", 0.3129, 0, 0], ["Gd", "24g", 0.5619, 0.25, 0.25], ["Mg", "16e", 0.3295, 0.3295, 0.3295], ["Ir", "16e", 0.8914, 0.8914, 0.8914]]}}, "values": {"formation_energy_eV_per_atom": -0.411, "energy_above_hull_meV_per_atom": 0, "cohesive_energy_eV_per_atom": 4.56, "band_gap_eV": 0.0, "states_at_fermi_level_per_eV_per_atom": 0.63, "unenhanced_sommerfeld_coefficient_mJ_per_K2_per_mol_of_atoms": 1.48, "density_g_per_cm3": 8.43, "volume_Å3_per_atom": 27.77, "magnetic_order": "ferrimagnetic", "kind_of_order_is_decided_in_this_method": false, "net_moment_μB_per_formula_unit": 0.05, "formation_energy_with_spin_orbit_eV_per_atom": -0.405, "band_gap_with_spin_orbit_eV": 0.0, "states_at_fermi_level_with_spin_orbit_per_eV_per_atom": 0.65, "dimensions_of_bonding": 3, "is_polar": false, "nearest_neighbours_Å": {"Gd–Ir": 2.84, "Mg–Mg": 3.1, "Gd–Mg": 3.36}, "neighbours": {"Gd1": "3 Ir at 2.85 Å, 9 Gd (3 at 3.54, 3 at 3.73 and 3 at 3.74 Å) and 3 Mg at 3.56 Å", "Gd2": "2 Mg at 3.36 Å, 2 Ir at 3.53 Å and 10 Gd (2 at 3.54, 4 at 3.67 and 4 at 3.69 Å)", "Gd3": "2 Ir at 2.84 Å (153° apart), 2 Mg at 3.58 Å and 10 Gd (4 at 3.67, 4 at 3.69 and 2 at 3.73 Å)", "Mg": "3 Mg at 3.10 Å and 9 Gd (3 at 3.36, 3 at 3.56 and 3 at 3.58 Å) [icosahedron]", "Ir": "9 Gd (3 at 2.84, 3 at 2.85 and 3 at 3.53 Å)"}, "lowest_mixture_of_other_formulas": [{"formula": "Gd5Ir2", "space_group": "C2/c", "share_of_atoms": 0.583, "formation_energy_eV_per_atom": -0.618, "structure_is_by_analogy": true}, {"formula": "GdMg", "space_group": "P4/mmm", "share_of_atoms": 0.333, "formation_energy_eV_per_atom": -0.096, "structure_is_from": "the Materials Project"}, {"formula": "Gd", "share_of_atoms": 0.083}], "energy_above_that_mixture_meV_per_atom": -19}, "notes_on_the_results": {"notes": ["The relaxed crystal is itself among the listed phases, one built by analogy with a form of Tb₄MgIr.", "The magnetic order is undecided, since the lowest states are too close to rank with confidence. Its opposed Gd moments are equal, as in an antiferromagnet, and it counts as ferrimagnetic only because the cell that was calculated lacks the symmetry that relates their sites in the structure that is given.", "In its magnetic order, a distortion strains the crystal by up to 0.4% and shifts atoms by up to 0.07 Å, which is averaged out in the structure that is given."]}, "run_times": {"relaxation_and_ground_state": ["The learned potential PET-OMat, first guess at the structure, which DFT may not use (24 atoms): 8 s on 4 vCPUs (AMD EPYC).", "r²SCAN single point (24 atoms, 16 k-points, spin-polarised): 24 s on 4 vCPUs (AMD EPYC).", "r²SCAN single point, 76 runs (spin-polarised): from 24 s (24 atoms, 4×4×4 k-mesh, light settings) to 3.3 min (48 atoms, 32 k-points, light settings) on 16 vCPUs, summing to 83 min.", "r²SCAN relaxation, 3 runs (24 atoms, 4×4×4 k-mesh, spin-polarised, 5 steps): 60 s to 3.2 min each on 16 vCPUs, summing to 5.9 min.", "r²SCAN single point with band energies (24 atoms, 5×5×5 k-mesh, bands at 116 k-points, spin-polarised): 7.2 min on 16 vCPUs (AMD EPYC).", "r²SCAN single point with density of states (24 atoms, 3×3×3 k-mesh, 6×6×6 k-mesh for the density of states, spin-polarised): 2.1 min on 16 vCPUs (AMD EPYC).", "r²SCAN+SOC single point with density of states (24 atoms, 3×3×3 k-mesh, 6×6×6 k-mesh for the density of states): 7.5 min on 16 vCPUs (AMD EPYC).", "Together these used 28 vCPU-hours."]}}